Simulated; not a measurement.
{"formula": "Rb4InI5", "space_group": "I4", "property": "band gap", "method": {"name": "HSE06, without phonons or spin–orbit coupling, but for the values that name the coupling", "program": "dft", "known_error": "In our tests on 31 oxides and halides of Zn, Cd, Ga, In, Ge, Sn or Sb, HSE06's gap was nearly always narrower than the measured one, by 0.55 eV on average."}, "notes": ["The change that spin–orbit coupling makes to the gap is from HSE06 made self-consistent with it.", "Coordinates of k are in the reciprocal axes of the conventional cell."], "structure": {"cell": {"a": 11.413, "c": 7.242}, "sites": [["Rb", "8c", 0.0978, 0.2989, 0], ["In", "2a", 0, 0, 0.5091], ["I", "2a", 0, 0, 0.0536], ["I", "8c", 0.0972, 0.293, 0.4999]], "relaxed_in": "r²SCAN+rVV10", "starting_structure": "a calculated one from the Alexandria database"}, "values": {"band_gap_eV": 3.5, "gap_type": "indirect, but nearly direct", "valence_top_at": "zone-boundary point k = (0.5, 0.5, 0.5)", "conduction_bottom_at": "zone-boundary point k = (0.5, 0, 0.5)", "least_direct_gap_eV": 3.51, "least_direct_gap_at": "zone-boundary point k = (0.5, 0.5, 0.5)", "band_gap_with_spin_orbit_eV": 3.41, "gap_type_with_spin_orbit": "direct, or nearly so", "least_direct_gap_with_spin_orbit_eV": 3.41}, "ground_state": {"method": "r²SCAN+rVV10", "program": "dft", "energy_above_hull_meV_per_atom": 18, "band_gap_eV": 3.09, "band_gap_with_spin_orbit_eV": 3.01, "magnetic_order": "none"}, "notes_on_the_results": {"notes": ["At their nearest, the two edges' k-points lie 0.28 Å⁻¹ apart."]}, "run_times": {"this_property": ["HSE06 single point with band energies, 2 runs (10 atoms, 3×3×3 k-mesh): 34 s (bands at 2 k-points) and 68 s (bands at 3 k-points) on 16 vCPUs (Intel Xeon).", "HSE06+SOC single point with band energies (10 atoms, 3×3×3 k-mesh, bands at 2 k-points): 3.9 min on 32 vCPUs (Intel Xeon).", "Together these used 2.6 vCPU-hours."]}}